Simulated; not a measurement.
{"series": "Core levels of the products of the adsorption of aldehydes and ketones on amorphous Al₂O₃ with 7.2 OH per nm²", "what_changes": "the groups on the carbonyl", "about": "These values are gathered from the members' own records, and the series may have further members that aren't given here. A pair of members is compared in the methods that have both. The methods disagree on it if two put it in opposite orders, each by more than any stated margin, and it's otherwise too close to tell if one is within that margin. Signs are counted likewise. A percentage is null where the mean size is within the margin. Agreement between methods doesn't show that they're right.", "quantities": [{"quantity": "O 1s binding energy from the clean face's vacuum level, in eV", "methods_and_checks": ["Plane-wave PAW DFT in VASP 6.6.1, as the difference of total energies with and without a core hole, corrected on a surface for the hole's periodic images. Each functional takes the same structure, which r²SCAN+rVV10 in our DFT code relaxed, mostly from a learned potential's proposal. Each element's binding energies are tied to one measured line, so the functionals' agreement on their size shows little, and it's their changes between members that test them. The runs have a frozen core, and on our test molecules r²SCAN's 2p shifts of Al, Si, P and S were on average 6 to 7% larger than all-electron PySCF's, by up to 0.6 eV, and some metals' were off by as large a share or more. A small shift whose initial- and final-state parts nearly cancel can be off by a larger one. A member with unlike atoms of an element gives the sort that its note names. Unless the quantity names an element, that atom can be of another element from one member to the next, as the one that binds comes first. Outside metals each face has its own zero, its vacuum level, so a change of binding energy between faces includes that of their potentials, and spectra wouldn't show it as it stands. Members can differ in their site and coverage, and their own records have the known errors."], "members": [{"member": "HCHO", "note": "1s of O in CH2O, bonded to C, and to Al of the surface", "r²SCAN": 536.35, "HSE06": 536.32, "PBEsol": 536.38}, {"member": "MeCHO", "note": "1s of O in C2H4O, bonded to C, and to 2 Al of the surface", "r²SCAN": 536.96, "HSE06": 536.93, "PBEsol": 537.02}], "agreement": {"margin": 0.1, "all methods": {"on_each_member's_sign": {"agree": 2, "disagree": 0}, "on_each_pair's_order": {"agree": 1, "disagree": 0}}, "HSE06 against r²SCAN": {"on_each_member's_sign": {"agree": 2, "disagree": 0}, "on_each_pair's_order": {"agree": 1, "disagree": 0}, "mean_difference": -0.03, "mean_absolute_difference_as_percent_of_the_mean_size": 0.0, "mean_absolute_difference_in_changes_between_members_as_percent_of_their_mean_size": 0.0}, "PBEsol against r²SCAN": {"on_each_member's_sign": {"agree": 2, "disagree": 0}, "on_each_pair's_order": {"agree": 1, "disagree": 0}, "mean_difference": 0.045, "mean_absolute_difference_as_percent_of_the_mean_size": 0.0, "mean_absolute_difference_in_changes_between_members_as_percent_of_their_mean_size": 4.9}}}, {"quantity": "shift of the named atom's line from the free molecule's, in eV", "methods_and_checks": ["Plane-wave PAW DFT in VASP 6.6.1, as the difference of total energies with and without a core hole, corrected on a surface for the hole's periodic images. Each functional takes the same structure, which r²SCAN+rVV10 in our DFT code relaxed, mostly from a learned potential's proposal. Each element's binding energies are tied to one measured line, so the functionals' agreement on their size shows little, and it's their changes between members that test them. The runs have a frozen core, and on our test molecules r²SCAN's 2p shifts of Al, Si, P and S were on average 6 to 7% larger than all-electron PySCF's, by up to 0.6 eV, and some metals' were off by as large a share or more. A small shift whose initial- and final-state parts nearly cancel can be off by a larger one. A member with unlike atoms of an element gives the sort that its note names. Unless the quantity names an element, that atom can be of another element from one member to the next, as the one that binds comes first. Outside metals each face has its own zero, its vacuum level, so a change of binding energy between faces includes that of their potentials, and spectra wouldn't show it as it stands. Members can differ in their site and coverage, and their own records have the known errors."], "members": [{"member": "HCHO", "note": "1s of O in CH2O, bonded to C, and to Al of the surface; counted from free HCHO's O bonded to C", "r²SCAN": -3.1, "HSE06": -3.11, "PBEsol": -3.23}, {"member": "MeCHO", "note": "1s of O in C2H4O, bonded to C, and to 2 Al of the surface; counted from free MeCHO's O bonded to C", "r²SCAN": -1.5, "HSE06": -1.52, "PBEsol": -1.54}], "agreement": {"margin": 0.1, "all methods": {"on_each_member's_sign": {"agree": 2, "disagree": 0}, "on_each_pair's_order": {"agree": 1, "disagree": 0}}, "HSE06 against r²SCAN": {"on_each_member's_sign": {"agree": 2, "disagree": 0}, "on_each_pair's_order": {"agree": 1, "disagree": 0}, "mean_difference": -0.015, "mean_absolute_difference_as_percent_of_the_mean_size": 0.7, "mean_absolute_difference_in_changes_between_members_as_percent_of_their_mean_size": 0.6}, "PBEsol against r²SCAN": {"on_each_member's_sign": {"agree": 2, "disagree": 0}, "on_each_pair's_order": {"agree": 1, "disagree": 0}, "mean_difference": -0.085, "mean_absolute_difference_as_percent_of_the_mean_size": 3.7, "mean_absolute_difference_in_changes_between_members_as_percent_of_their_mean_size": 5.6}}}, {"quantity": "C 1s binding energy from the clean face's vacuum level, in eV", "methods_and_checks": ["Plane-wave PAW DFT in VASP 6.6.1, as the difference of total energies with and without a core hole, corrected on a surface for the hole's periodic images. Each functional takes the same structure, which r²SCAN+rVV10 in our DFT code relaxed, mostly from a learned potential's proposal. Each element's binding energies are tied to one measured line, so the functionals' agreement on their size shows little, and it's their changes between members that test them. The runs have a frozen core, and on our test molecules r²SCAN's 2p shifts of Al, Si, P and S were on average 6 to 7% larger than all-electron PySCF's, by up to 0.6 eV, and some metals' were off by as large a share or more. A small shift whose initial- and final-state parts nearly cancel can be off by a larger one. A member with unlike atoms of an element gives the sort that its note names. Unless the quantity names an element, that atom can be of another element from one member to the next, as the one that binds comes first. Outside metals each face has its own zero, its vacuum level, so a change of binding energy between faces includes that of their potentials, and spectra wouldn't show it as it stands. Members can differ in their site and coverage, and their own records have the known errors."], "members": [{"member": "HCHO", "note": "1s of C in CH2O, bonded to 2 H and O, and to O of the surface", "r²SCAN": 292.68, "HSE06": 292.75, "PBEsol": 292.54}, {"member": "MeCHO", "note": "1s of C in C2H4O, bonded to H, O and C, and to O of the surface", "r²SCAN": 292.73, "HSE06": 292.8, "PBEsol": 292.66}], "agreement": {"margin": 0.1, "all methods": {"on_each_member's_sign": {"agree": 2, "disagree": 0}, "on_each_pair's_order": {"agree": 0, "disagree": 0, "too_close_to_tell": 1}}, "HSE06 against r²SCAN": {"on_each_member's_sign": {"agree": 2, "disagree": 0}, "on_each_pair's_order": {"agree": 0, "disagree": 0, "too_close_to_tell": 1}, "mean_difference": 0.07, "mean_absolute_difference_as_percent_of_the_mean_size": 0.0, "mean_absolute_difference_in_changes_between_members_as_percent_of_their_mean_size": null}, "PBEsol against r²SCAN": {"on_each_member's_sign": {"agree": 2, "disagree": 0}, "on_each_pair's_order": {"agree": 0, "disagree": 0, "too_close_to_tell": 1}, "mean_difference": -0.105, "mean_absolute_difference_as_percent_of_the_mean_size": 0.0, "mean_absolute_difference_in_changes_between_members_as_percent_of_their_mean_size": null}}}, {"quantity": "shift from the substrate's own line, of a surface atom that the species has changed, in eV", "methods_and_checks": ["Plane-wave PAW DFT in VASP 6.6.1, as the difference of total energies with and without a core hole, corrected on a surface for the hole's periodic images. Each functional takes the same structure, which r²SCAN+rVV10 in our DFT code relaxed, mostly from a learned potential's proposal. Each element's binding energies are tied to one measured line, so the functionals' agreement on their size shows little, and it's their changes between members that test them. The runs have a frozen core, and on our test molecules r²SCAN's 2p shifts of Al, Si, P and S were on average 6 to 7% larger than all-electron PySCF's, by up to 0.6 eV, and some metals' were off by as large a share or more. A small shift whose initial- and final-state parts nearly cancel can be off by a larger one. A member with unlike atoms of an element gives the sort that its note names. Unless the quantity names an element, that atom can be of another element from one member to the next, as the one that binds comes first. Outside metals each face has its own zero, its vacuum level, so a change of binding energy between faces includes that of their potentials, and spectra wouldn't show it as it stands. Members can differ in their site and coverage, and their own records have the known errors."], "members": [{"member": "HCHO", "note": "2p3/2 of surface Al bonded to 4 O, and to O of the species", "r²SCAN": 0.45, "HSE06": 0.46, "PBEsol": 0.45}, {"member": "MeCHO", "note": "2p3/2 of surface Al bonded to 4 O, and to O of the species", "r²SCAN": 0.52, "HSE06": 0.54, "PBEsol": 0.53}], "agreement": {"margin": 0.1, "all methods": {"on_each_member's_sign": {"agree": 2, "disagree": 0}, "on_each_pair's_order": {"agree": 0, "disagree": 0, "too_close_to_tell": 1}}, "HSE06 against r²SCAN": {"on_each_member's_sign": {"agree": 2, "disagree": 0}, "on_each_pair's_order": {"agree": 0, "disagree": 0, "too_close_to_tell": 1}, "mean_difference": 0.015, "mean_absolute_difference_as_percent_of_the_mean_size": 3.1, "mean_absolute_difference_in_changes_between_members_as_percent_of_their_mean_size": null}, "PBEsol against r²SCAN": {"on_each_member's_sign": {"agree": 2, "disagree": 0}, "on_each_pair's_order": {"agree": 0, "disagree": 0, "too_close_to_tell": 1}, "mean_difference": 0.005, "mean_absolute_difference_as_percent_of_the_mean_size": 1.0, "mean_absolute_difference_in_changes_between_members_as_percent_of_their_mean_size": null}}}]}